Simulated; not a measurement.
{"formula": "BaAl2Se4", "space_group": "Cccm", "property": "band gap", "method": {"name": "HSE06, without phonons or spin–orbit coupling, but for the values that name the coupling", "program": "dft"}, "notes": ["The change that spin–orbit coupling makes to the gap is from HSE06 made self-consistent with it.", "Coordinates of k are in the reciprocal axes of the conventional cell."], "values": {"band_gap_eV": 4.03, "gap_type": "indirect", "valence_top_at": "Γ", "conduction_bottom_at": "zone-boundary point k = (0, 1, 0)", "least_direct_gap_eV": 4.13, "least_direct_gap_at": "zone-boundary point k = (0, 1, 0)", "band_gap_with_spin_orbit_eV": 3.88, "least_direct_gap_with_spin_orbit_eV": 4.09}, "structure": {"cell": {"a": 6.192, "b": 11.353, "c": 11.385}, "sites": [["Ba", "4a", 0, 0, 0.25], ["Al", "8l", 0.0007, 0.2568, 0], ["Se", "8k", 0.25, 0.25, 0.1612], ["Se", "8l", 0.2404, 0.911, 0]], "relaxed_in": "r²SCAN+rVV10", "starting_structure": "a calculated one from the Materials Project"}, "ground_state": {"method": "r²SCAN+rVV10", "program": "dft", "energy_above_hull_meV_per_atom": 0, "band_gap_eV": 3.48, "magnetic_order": "none"}, "notes_on_the_results": {"on_the_method": {"known_error": "In our tests on crystals other than halides to which it gave 4 to 6 eV, HSE06 missed 14 measured band gaps by 0.4 eV on average, nearly always too narrow, and 28 edges of absorption by as much, either way."}}, "run_times": {"this_property": ["HSE06 single point with band energies, 2 runs (14 atoms): 20 s (12 k-points, bands at 5 k-points) and 29 s (18 k-points, bands at 6 k-points) on 16 vCPUs (AMD EPYC).", "r²SCAN+SOC single point with band energies (14 atoms, 16 k-points, with a search for the band edges over many further k-points): 19 s on 16 vCPUs (AMD EPYC).", "HSE06+SOC single point (14 atoms, 12 k-points): 55 s on 16 vCPUs (AMD EPYC).", "r²SCAN single point, 2 runs (14 atoms): 11 s (24 k-points) and 21 s (108 k-points) on 4 vCPUs (AMD EPYC).", "r²SCAN single point with band energies (14 atoms, 24 k-points, bands at 50 k-points): 12 s on 16 vCPUs (AMD EPYC).", "r²SCAN single point with band energies (14 atoms, 24 k-points, bands at 14 k-points): 17 s on 4 vCPUs (AMD EPYC).", "Together these used 39 vCPU-minutes."]}}